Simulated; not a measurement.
{"formula": "SiO2", "space_group": "I-4", "property": "Bader charges", "method": {"name": "r²SCAN, with Bader's analysis of the density", "program": "our DFT code", "known_error": "In our tests on over 100 crystals, our DFT code's and VASP's mean charges of an element differed by 0.01 e in the median, and by about 0.3 e at most, in perchlorates, where our DFT code's match a calculation with all the electrons."}, "notes": ["A Bader charge is not an oxidation state: in a salt it's usually smaller, and in an alloy it also counts how the atoms share the space.", "Our own script averages the atoms' charges, and gives any maximum of the density on a bond between two like atoms of a non-metal or metalloid to those atoms.", "The remaining notes are on the crystal's structure and ground state.", "The gap in r²SCAN is typically 20 to 30% too narrow, by our tests."], "caution": "The crystal's structure or ground state is in some doubt; see the notes after the results.", "values": {"mean_charges_e": {"Si": 3.37, "O": -1.68}, "mean_basin_volumes_Å3": {"Si": 2.7, "O": 18.7}}, "structure": {"cell": {"a": 8.737, "c": 5.004}, "sites": [["Si", "8g", 0.1752, 0.1771, 0.017], ["O", "8g", 0.0037, 0.7964, 0.083], ["O", "8g", 0.2067, 0.7275, 0.715]], "relaxed_in": "r²SCAN", "starting_structure": "a calculated one from the Alexandria database"}, "ground_state": {"method": "r²SCAN", "program": "our DFT code", "energy_above_hull_meV_per_atom": 12, "magnetic_order": "none"}, "notes_on_the_results": {"notes": ["The basins leave out 16% of the cell, where the density is under 0.001 electrons per bohr³.", "The remaining notes are on the crystal's structure and ground state.", "The crystal lies 12 meV per atom above another structure of this formula, a measured one (COD 9005017) in space group P3_221."]}, "run_times": {"this_property": ["Our DFT code, r²SCAN single point with Bader charges (12 atoms, 180 k-points): 24 s on 4 vCPUs (Intel Xeon)."]}}